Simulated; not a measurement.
{"series": "Hyperfine couplings: single H atoms in oxygen vacancies in amorphous Ga–Zn oxide (Ga:Zn = 5:1)", "what_changes": "the site", "about": "These values are gathered from the members' own records, and the series may have further members that aren't given here. A pair of members is compared in the methods that have both. The methods disagree on it if two put it in opposite orders, each by more than any stated margin, and it's otherwise too close to tell if one is within that margin. Signs are counted likewise. A percentage is null where the mean size is within the margin. Agreement between methods doesn't show that they're right.", "quantities": [{"quantity": "the standard deviation of the whole ESR pattern at charge 0 (with one electron trapped on metals), in mT", "methods_and_checks": ["Plane-wave PAW DFT in VASP 6.6.1, with the potentials In_d, Ga_d_GW, Zn, O and H, at 450 eV, in a periodic amorphous cell of about 72 metal atoms, made self-consistent at the one k-point (¼, ¼, ¼). Each run begins with a rough one in PBEsol, which in a charged cell gives a BRMIX warning, as it starts from neutral atoms. Every run is a single point at a structure that r²SCAN relaxed in our DFT code, in a cell that a learned potential had quenched. A defect's structure is a minimum from a search about one site. It needn't be the lowest there, nor its charge the stable one. The cell has one defect for about 100 O, and a uniform background cancels any charge. Its O are matched to the perfect film's by the least movement, which also names any vacant site, and a distance from the defect is from the nearest of that site and its H. r²SCAN and LAK are meta-GGAs, and HSE06 is a screened hybrid. A hyperfine coupling, as ESR or ENDOR sees it, is between the cell's one unpaired electron and a nucleus, with the atoms at rest, scalar relativity and no spin–orbit coupling. It has an isotropic (Fermi contact) part and a dipolar one, and its principal values include both. The core's polarisation is included for O, and left out for the metals. The nuclear g-factors are 5.586 for ¹H, −0.758 for ¹⁷O, 1.231 for ¹¹⁵In, 1.344 for ⁶⁹Ga and 0.350 for ⁶⁷Zn, from PySCF's table. An atom's spin is that within its own sphere, so the atoms' spins add up to less than one, and H's small sphere holds only about 37% of a neutral H atom's. The spread is the share of the atoms over which the spin lies, by the participation ratio of their spins' sizes. The pattern's standard deviation is that in field of all the ESR lines together, resolved splittings included, from the couplings of all the cell's In, Ga and H, taken as those isotopes, over all directions, at a g of 2 and in a much greater field. It isn't one line's width, and where one nucleus gives most of it, ESR may see separate lines. In, Ga and Zn count as bonded to O within 2.65, 2.35 and 2.5 Å, and to H within 2.45, 2.2 and 2.25, and H to O within 1.3. Such a form is almost never the stable one, and many sites have none. Of about 2,100, 99% lay over the mean of the two neighbouring charges in HSE06, and a neutral H atom by 1.7 to 3.2 eV. In eight small radicals in r²SCAN, each element's largest principal values were on average within 3% of those of PySCF with all electrons. In another, whose spin lies in a p orbital of O, r²SCAN's isotropic part there was 50% too large, and HSE06's 4%. At a Zn with spin in its d shell, the core's term that is left out can exceed the isotropic coupling. In six defects' cells in r²SCAN, four k-points moved the largest isotropic coupling by at most 3%, though in three the gap closed, so a larger cell, which wasn't tried, might not hold the electron so. LAK's and HSE06's values are at r²SCAN's structure, and would differ at their own. No second code has repeated a film. Against the largest principal values at ten nuclei, of interstitial Zn in ZnSe, H in CaF₂, muonium in MgO and the radicals ZnH, GaO and InO, HSE06's median miss was 5%, with eight within 30%, which passes our bars of 15% and three quarters. r²SCAN's was 5%, and LAK's 6%. But the only Ga and In among them, in GaO and InO, were 46 and 68% too small in HSE06, 30 and 44% in r²SCAN, and 10 and 12% in LAK. We found no measured coupling of a vacancy, or in a film."], "members": [{"member": "cell 1, site 136", "note": "Its form is shallow in r²SCAN, and may ionise in a larger cell.", "r²SCAN": 174.4, "LAK": 190.5, "HSE06": 190.0}, {"member": "cell 1, site 151", "note": "Its form lies over another that a wider search found at its site.", "r²SCAN": 65.7, "LAK": 66.7, "HSE06": 67.1}, {"member": "cell 1, site 151, from a later search", "note": "Its form is shallow in r²SCAN, and may ionise in a larger cell.", "r²SCAN": 156.6, "LAK": 163.2, "HSE06": 160.1}, {"member": "cell 1, site 154", "note": "Its form is shallow in r²SCAN, and may ionise in a larger cell.", "r²SCAN": 191.3, "LAK": 201.2, "HSE06": 195.3}, {"member": "cell 2, site 108", "note": "Its form relaxes to another structure in HSE06.", "r²SCAN": 62.0, "LAK": 63.3, "HSE06": 62.6}, {"member": "cell 2, site 115"}, {"member": "cell 2, site 161", "note": "Its form is shallow in r²SCAN, and may ionise in a larger cell.", "r²SCAN": 80.8, "LAK": 81.0, "HSE06": 80.9}, {"member": "cell 3, site 145"}, {"member": "cell 3, site 162", "r²SCAN": 64.2, "LAK": 66.1, "HSE06": 67.0}, {"member": "cell 3, site 92"}, {"member": "cell 4, site 130", "note": "Its form lies over another that a wider search found at its site.", "r²SCAN": 159.3, "LAK": 166.9, "HSE06": 162.6}, {"member": "cell 4, site 130, from a later search", "r²SCAN": 95.0, "LAK": 97.1, "HSE06": 95.7}, {"member": "cell 4, site 165", "r²SCAN": 49.7, "LAK": 51.3, "HSE06": 52.8}, {"member": "cell 4, site 169", "note": "Its form lies over another that a wider search found at its site.", "r²SCAN": 71.6, "LAK": 72.7, "HSE06": 72.8}, {"member": "cell 5, site 133", "note": "Its form lies over another that a wider search found at its site."}, {"note": "Its form is shallow in r²SCAN, and may ionise in a larger cell.", "r²SCAN": 73.6, "LAK": 73.7, "HSE06": 74.3}, {"member": "cell 5, site 72", "r²SCAN": 69.3, "LAK": 69.6, "HSE06": 69.8}, {"member": "cell 5, site 85", "note": "Its form lies over another that a wider search found at its site.", "r²SCAN": 89.7, "LAK": 91.9, "HSE06": 90.3}, {"member": "cell 5, site 85, from a later search"}, {"member": "cell 6, site 113"}, {"member": "cell 6, site 141", "note": "Its form is shallow in r²SCAN, and may ionise in a larger cell.", "r²SCAN": 121.3, "LAK": 128.0, "HSE06": 125.0}, {"member": "cell 6, site 142", "r²SCAN": 80.6, "LAK": 81.5, "HSE06": 80.9}, {"member": "cell 7, site 167", "note": "Its form lies over another that a wider search found at its site.", "r²SCAN": 49.9, "LAK": 50.1, "HSE06": 50.3}, {"member": "cell 7, site 72"}, {"member": "cell 7, site 93", "note": "Its form lies over another that a wider search found at its site.", "LAK": 72.8, "HSE06": 72.2}, {"member": "cell 8, site 132", "note": "Its form lies over another that a wider search found at its site. Its form relaxes to another structure in HSE06.", "r²SCAN": 75.3, "LAK": 77.9, "HSE06": 79.9}, {"member": "cell 8, site 132, from a later search", "r²SCAN": 79.5, "LAK": 80.1, "HSE06": 79.2}, {"member": "cell 8, site 133", "note": "Its form is shallow in r²SCAN, and may ionise in a larger cell.", "r²SCAN": 166.6, "LAK": 177.4, "HSE06": 176.9}, {"member": "cell 8, site 161", "note": "Its form lies over another that a wider search found at its site.", "r²SCAN": 43.8, "LAK": 43.5, "HSE06": 44.5}, {"member": "cell 8, site 161, from a later search", "r²SCAN": 60.6, "LAK": 62.7, "HSE06": 61.8}]}, {"quantity": "⁶⁹Ga's isotropic coupling at the metal with the most spin at charge 0 (with one electron trapped on metals), in MHz", "methods_and_checks": ["Plane-wave PAW DFT in VASP 6.6.1, with the potentials In_d, Ga_d_GW, Zn, O and H, at 450 eV, in a periodic amorphous cell of about 72 metal atoms, made self-consistent at the one k-point (¼, ¼, ¼). Each run begins with a rough one in PBEsol, which in a charged cell gives a BRMIX warning, as it starts from neutral atoms. Every run is a single point at a structure that r²SCAN relaxed in our DFT code, in a cell that a learned potential had quenched. A defect's structure is a minimum from a search about one site. It needn't be the lowest there, nor its charge the stable one. The cell has one defect for about 100 O, and a uniform background cancels any charge. Its O are matched to the perfect film's by the least movement, which also names any vacant site, and a distance from the defect is from the nearest of that site and its H. r²SCAN and LAK are meta-GGAs, and HSE06 is a screened hybrid. A hyperfine coupling, as ESR or ENDOR sees it, is between the cell's one unpaired electron and a nucleus, with the atoms at rest, scalar relativity and no spin–orbit coupling. It has an isotropic (Fermi contact) part and a dipolar one, and its principal values include both. The core's polarisation is included for O, and left out for the metals. The nuclear g-factors are 5.586 for ¹H, −0.758 for ¹⁷O, 1.231 for ¹¹⁵In, 1.344 for ⁶⁹Ga and 0.350 for ⁶⁷Zn, from PySCF's table. An atom's spin is that within its own sphere, so the atoms' spins add up to less than one, and H's small sphere holds only about 37% of a neutral H atom's. The spread is the share of the atoms over which the spin lies, by the participation ratio of their spins' sizes. The pattern's standard deviation is that in field of all the ESR lines together, resolved splittings included, from the couplings of all the cell's In, Ga and H, taken as those isotopes, over all directions, at a g of 2 and in a much greater field. It isn't one line's width, and where one nucleus gives most of it, ESR may see separate lines. In, Ga and Zn count as bonded to O within 2.65, 2.35 and 2.5 Å, and to H within 2.45, 2.2 and 2.25, and H to O within 1.3. Such a form is almost never the stable one, and many sites have none. Of about 2,100, 99% lay over the mean of the two neighbouring charges in HSE06, and a neutral H atom by 1.7 to 3.2 eV. In eight small radicals in r²SCAN, each element's largest principal values were on average within 3% of those of PySCF with all electrons. In another, whose spin lies in a p orbital of O, r²SCAN's isotropic part there was 50% too large, and HSE06's 4%. At a Zn with spin in its d shell, the core's term that is left out can exceed the isotropic coupling. In six defects' cells in r²SCAN, four k-points moved the largest isotropic coupling by at most 3%, though in three the gap closed, so a larger cell, which wasn't tried, might not hold the electron so. LAK's and HSE06's values are at r²SCAN's structure, and would differ at their own. No second code has repeated a film. Against the largest principal values at ten nuclei, of interstitial Zn in ZnSe, H in CaF₂, muonium in MgO and the radicals ZnH, GaO and InO, HSE06's median miss was 5%, with eight within 30%, which passes our bars of 15% and three quarters. r²SCAN's was 5%, and LAK's 6%. But the only Ga and In among them, in GaO and InO, were 46 and 68% too small in HSE06, 30 and 44% in r²SCAN, and 10 and 12% in LAK. We found no measured coupling of a vacancy, or in a film."], "members": [{"member": "cell 1, site 136, Ga 8 (3 O)", "note": "Its form is shallow in r²SCAN, and may ionise in a larger cell.", "r²SCAN": 4352.0, "LAK": 4760.0, "HSE06": 4748.0}, {"member": "cell 1, site 151, Ga 56 (3 O)", "note": "Its form lies over another that a wider search found at its site.", "r²SCAN": 1588.0, "LAK": 1617.0, "HSE06": 1617.0}, {"member": "cell 1, site 151, from a later search, Ga 48 (3 O)", "note": "Its form is shallow in r²SCAN, and may ionise in a larger cell.", "r²SCAN": 3907.0, "LAK": 4075.0, "HSE06": 3997.0}, {"member": "cell 1, site 154, Ga 50 (3 O)", "note": "Its form is shallow in r²SCAN, and may ionise in a larger cell.", "r²SCAN": 4788.0, "LAK": 5034.0, "HSE06": 4889.0}, {"member": "cell 2, site 108, Ga 8 (3 O)", "note": "Its form relaxes to another structure in HSE06.", "r²SCAN": 1472.0, "LAK": 1515.0, "HSE06": 1487.0}, {"member": "cell 2, site 161, Ga 16 (3 O)", "note": "Its form is shallow in r²SCAN, and may ionise in a larger cell.", "r²SCAN": 1661.0, "LAK": 1695.0, "HSE06": 1638.0}, {"member": "cell 3, site 162, Ga 23 (3 O and 1 H)", "r²SCAN": 1486.0, "LAK": 1550.0, "HSE06": 1569.0}, {"member": "cell 3, site 92, Ga 40 (3 O and 1 H)"}, {"member": "cell 4, site 130, Ga 3 (2 O and 1 H)", "note": "Its form lies over another that a wider search found at its site.", "r²SCAN": 3980.0, "LAK": 4171.0, "HSE06": 4062.0}, {"member": "cell 4, site 130, from a later search, Ga 3 (3 O)", "r²SCAN": 2360.0, "LAK": 2417.0, "HSE06": 2379.0}, {"member": "cell 4, site 165, Ga 20 (3 O)", "r²SCAN": 1101.0, "LAK": 1152.0, "HSE06": 1170.0}, {"note": "Its form lies over another that a wider search found at its site.", "r²SCAN": 1605.0, "LAK": 1651.0, "HSE06": 1627.0}, {"r²SCAN": 1629.0, "LAK": 1644.0, "HSE06": 1658.0}, {"note": "Its form lies over another that a wider search found at its site.", "r²SCAN": 2002.0, "LAK": 1988.0, "HSE06": 2045.0}, {"note": "Its form is shallow in r²SCAN, and may ionise in a larger cell.", "r²SCAN": 1777.0, "LAK": 1791.0, "HSE06": 1795.0}, {"member": "cell 5, site 72, Ga 25 (3 O)", "r²SCAN": 1234.0, "LAK": 1238.0, "HSE06": 1260.0}, {"member": "cell 5, site 85, Ga 1 (4 O)", "note": "Its form lies over another that a wider search found at its site.", "r²SCAN": 2129.0, "LAK": 2197.0, "HSE06": 2149.0}, {"member": "cell 5, site 85, from a later search, Ga 24 (3 O)", "r²SCAN": 2061.0, "LAK": 2125.0, "HSE06": 2054.0}, {"r²SCAN": 2550.0, "LAK": 2659.0, "HSE06": 2583.0}, {"member": "cell 6, site 141, Ga 48 (3 O)", "note": "Its form is shallow in r²SCAN, and may ionise in a larger cell.", "r²SCAN": 3023.0, "LAK": 3190.0, "HSE06": 3119.0}, {"member": "cell 6, site 142, Ga 15 (3 O and 1 H)", "r²SCAN": 1740.0, "LAK": 1788.0, "HSE06": 1761.0}, {"note": "Its form lies over another that a wider search found at its site.", "r²SCAN": 1127.0, "LAK": 1144.0, "HSE06": 1134.0}, {"r²SCAN": 3870.0, "LAK": 4101.0, "HSE06": 4083.0}, {"member": "cell 7, site 72, Ga 48 (4 O)", "r²SCAN": 1632.0, "LAK": 1669.0, "HSE06": 1684.0}, {"member": "cell 7, site 93, Ga 11 (3 O)", "note": "Its form lies over another that a wider search found at its site.", "r²SCAN": 1633.0, "LAK": 1684.0, "HSE06": 1664.0}, {"member": "cell 8, site 132, Ga 50 (3 O and 1 H)", "note": "Its form lies over another that a wider search found at its site. Its form relaxes to another structure in HSE06.", "r²SCAN": 1846.0, "LAK": 1916.0, "HSE06": 1965.0}, {"member": "cell 8, site 132, from a later search, Ga 39 (3 O)", "r²SCAN": 1984.0, "LAK": 1999.0, "HSE06": 1977.0}, {"note": "Its form is shallow in r²SCAN, and may ionise in a larger cell.", "r²SCAN": 4152.0, "LAK": 4427.0, "HSE06": 4414.0}, {"member": "cell 8, site 161, Ga 3 (3 O)", "note": "Its form lies over another that a wider search found at its site.", "r²SCAN": 959.0, "LAK": 958.0, "HSE06": 972.0}, {"member": "cell 8, site 161, from a later search, Ga 38 (3 O)", "r²SCAN": 1397.0, "LAK": 1472.0, "HSE06": 1424.0}]}, {"quantity": "¹H's isotropic coupling at an H that isn't a hydroxyl's at charge 0 (with one electron trapped on metals), in MHz", "methods_and_checks": ["Plane-wave PAW DFT in VASP 6.6.1, with the potentials In_d, Ga_d_GW, Zn, O and H, at 450 eV, in a periodic amorphous cell of about 72 metal atoms, made self-consistent at the one k-point (¼, ¼, ¼). Each run begins with a rough one in PBEsol, which in a charged cell gives a BRMIX warning, as it starts from neutral atoms. Every run is a single point at a structure that r²SCAN relaxed in our DFT code, in a cell that a learned potential had quenched. A defect's structure is a minimum from a search about one site. It needn't be the lowest there, nor its charge the stable one. The cell has one defect for about 100 O, and a uniform background cancels any charge. Its O are matched to the perfect film's by the least movement, which also names any vacant site, and a distance from the defect is from the nearest of that site and its H. r²SCAN and LAK are meta-GGAs, and HSE06 is a screened hybrid. A hyperfine coupling, as ESR or ENDOR sees it, is between the cell's one unpaired electron and a nucleus, with the atoms at rest, scalar relativity and no spin–orbit coupling. It has an isotropic (Fermi contact) part and a dipolar one, and its principal values include both. The core's polarisation is included for O, and left out for the metals. The nuclear g-factors are 5.586 for ¹H, −0.758 for ¹⁷O, 1.231 for ¹¹⁵In, 1.344 for ⁶⁹Ga and 0.350 for ⁶⁷Zn, from PySCF's table. An atom's spin is that within its own sphere, so the atoms' spins add up to less than one, and H's small sphere holds only about 37% of a neutral H atom's. The spread is the share of the atoms over which the spin lies, by the participation ratio of their spins' sizes. The pattern's standard deviation is that in field of all the ESR lines together, resolved splittings included, from the couplings of all the cell's In, Ga and H, taken as those isotopes, over all directions, at a g of 2 and in a much greater field. It isn't one line's width, and where one nucleus gives most of it, ESR may see separate lines. In, Ga and Zn count as bonded to O within 2.65, 2.35 and 2.5 Å, and to H within 2.45, 2.2 and 2.25, and H to O within 1.3. Such a form is almost never the stable one, and many sites have none. Of about 2,100, 99% lay over the mean of the two neighbouring charges in HSE06, and a neutral H atom by 1.7 to 3.2 eV. In eight small radicals in r²SCAN, each element's largest principal values were on average within 3% of those of PySCF with all electrons. In another, whose spin lies in a p orbital of O, r²SCAN's isotropic part there was 50% too large, and HSE06's 4%. At a Zn with spin in its d shell, the core's term that is left out can exceed the isotropic coupling. In six defects' cells in r²SCAN, four k-points moved the largest isotropic coupling by at most 3%, though in three the gap closed, so a larger cell, which wasn't tried, might not hold the electron so. LAK's and HSE06's values are at r²SCAN's structure, and would differ at their own. No second code has repeated a film. Against the largest principal values at ten nuclei, of interstitial Zn in ZnSe, H in CaF₂, muonium in MgO and the radicals ZnH, GaO and InO, HSE06's median miss was 5%, with eight within 30%, which passes our bars of 15% and three quarters. r²SCAN's was 5%, and LAK's 6%. But the only Ga and In among them, in GaO and InO, were 46 and 68% too small in HSE06, 30 and 44% in r²SCAN, and 10 and 12% in LAK. We found no measured coupling of a vacancy, or in a film."], "members": [{"member": "cell 1, site 136, H 173 (Ga2)", "note": "Its form is shallow in r²SCAN, and may ionise in a larger cell.", "r²SCAN": 43.0, "LAK": 39.0, "HSE06": 34.0}, {"member": "cell 1, site 151, H 173 (GaZn2)", "note": "Its form lies over another that a wider search found at its site.", "r²SCAN": 12.0, "LAK": 10.0, "HSE06": 9.0}, {"member": "cell 1, site 151, from a later search, H 173 (GaZn)", "note": "Its form is shallow in r²SCAN, and may ionise in a larger cell.", "r²SCAN": 112.0, "LAK": 103.0, "HSE06": 100.0}, {"member": "cell 1, site 154, H 173 (GaZn)", "note": "Its form is shallow in r²SCAN, and may ionise in a larger cell.", "r²SCAN": 79.0, "LAK": 81.0, "HSE06": 68.0}, {"member": "cell 2, site 108, H 173 (Ga2)", "note": "Its form relaxes to another structure in HSE06.", "r²SCAN": 273.0, "LAK": 254.0, "HSE06": 258.0}, {"r²SCAN": 127.0, "LAK": 126.0, "HSE06": 114.0}, {"member": "cell 2, site 161, H 173 (Ga2)", "note": "Its form is shallow in r²SCAN, and may ionise in a larger cell.", "r²SCAN": 157.0, "LAK": 141.0, "HSE06": 147.0}, {"r²SCAN": 117.0, "LAK": 114.0, "HSE06": 106.0}, {"member": "cell 3, site 162, H 173 (Ga2)", "r²SCAN": 66.0, "LAK": 54.0, "HSE06": 57.0}, {"member": "cell 3, site 92, H 173 (Ga2)", "LAK": 22.0, "HSE06": 34.0}, {"member": "cell 4, site 130, H 173 (Ga2)", "note": "Its form lies over another that a wider search found at its site.", "r²SCAN": 149.0, "LAK": 138.0, "HSE06": 138.0}, {"member": "cell 4, site 130, from a later search, H 173 (Ga)", "LAK": 12.0, "HSE06": 12.0}, {"member": "cell 4, site 165, H 173 (Ga2)", "r²SCAN": 3.0, "LAK": 2.0, "HSE06": 2.0}, {"note": "Its form lies over another that a wider search found at its site.", "r²SCAN": 207.0, "LAK": 191.0, "HSE06": 192.0}, {"r²SCAN": 2.0, "LAK": 1.0, "HSE06": 1.0}, {"note": "Its form lies over another that a wider search found at its site.", "r²SCAN": 125.0, "LAK": 110.0}, {"note": "Its form is shallow in r²SCAN, and may ionise in a larger cell.", "r²SCAN": 112.0, "LAK": 99.0, "HSE06": 101.0}, {"member": "cell 5, site 72, H 173 (Ga)", "r²SCAN": 103.0, "LAK": 102.0}, {"member": "cell 5, site 85, H 173 (Ga2)", "note": "Its form lies over another that a wider search found at its site.", "r²SCAN": 77.0, "LAK": 66.0, "HSE06": 69.0}, {"member": "cell 5, site 85, from a later search, H 173 (Ga2)", "r²SCAN": 123.0, "HSE06": 114.0}, {"r²SCAN": 281.0, "LAK": 265.0, "HSE06": 266.0}, {"member": "cell 6, site 141, H 173 (GaZn)", "note": "Its form is shallow in r²SCAN, and may ionise in a larger cell.", "r²SCAN": 211.0, "LAK": 208.0, "HSE06": 200.0}, {"member": "cell 6, site 142, H 173 (Ga3)", "r²SCAN": 174.0, "LAK": 151.0, "HSE06": 161.0}, {"note": "Its form lies over another that a wider search found at its site.", "r²SCAN": 4.0, "LAK": 3.0, "HSE06": 4.0}, {"r²SCAN": 7.0, "LAK": 6.0, "HSE06": 5.0}, {"member": "cell 7, site 72, H 173 (Ga2)", "r²SCAN": -1.0, "LAK": -2.0, "HSE06": -1.0}, {"member": "cell 7, site 93, H 173 (Ga)", "note": "Its form lies over another that a wider search found at its site.", "r²SCAN": 17.0, "HSE06": 12.0}, {"member": "cell 8, site 132, H 173 (Ga2)", "note": "Its form lies over another that a wider search found at its site. Its form relaxes to another structure in HSE06.", "r²SCAN": 87.0, "LAK": 74.0, "HSE06": 79.0}, {"member": "cell 8, site 132, from a later search, H 173 (GaZn)", "r²SCAN": 52.0, "LAK": 52.0, "HSE06": 44.0}, {"note": "Its form is shallow in r²SCAN, and may ionise in a larger cell.", "r²SCAN": 26.0, "LAK": 25.0, "HSE06": 18.0}, {"member": "cell 8, site 161, H 173 (GaZn)", "note": "Its form lies over another that a wider search found at its site.", "r²SCAN": 6.0, "LAK": 7.0, "HSE06": 5.0}, {"member": "cell 8, site 161, from a later search, H 173 (GaZn)", "r²SCAN": 273.0, "LAK": 255.0, "HSE06": 262.0}]}]}